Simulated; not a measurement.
{"formula": "SrLaCuTe3", "space_group": "Cmcm", "property": "electric field gradients and quadrupole couplings", "method": {"name": "r²SCAN+rVV10", "program": "dft", "known_error": "In our tests on 74 crystals, 83 quadrupole couplings of various elements lay typically 10% from the measured ones, and within 25% four times in five, though small ones can be far off."}, "notes": ["The gradients are for atoms at rest. Vzz is the tensor's principal value of largest size. A coupling is the size of eQVzz/h, for the isotope's tabulated quadrupole moment Q (Stone, IAEA, INDC(NDS)-0833, 2021). A site's number counts its element's sites in the structure's order.", "Spin–orbit coupling is left out, which can move the gradients at and beside Te. In our tests it moved some heavy elements' by next to nothing, and Bi's in Bi₂Se₃ by over half.", "The remaining notes are on the crystal's structure and ground state.", "r²SCAN+rVV10 puts Cu's and Ag's filled d levels too high, so such a compound's gap is typically 0.6 to 1.1 eV too narrow, and can close.", "With spin–orbit coupling a gap in r²SCAN+rVV10 is usually too narrow, so it needn't be nearer the real one than the gap without."], "caution": "Some of these results are doubtful; see the notes after them.", "values": {"sites": {"Sr": {"Vzz_1e21_V_per_m2": -2.95, "asymmetry": 0.34, "isotope": "87Sr", "quadrupole_coupling_size_MHz": 21.8, "highest_NQR_line_MHz": 3.6}, "La": {"Vzz_1e21_V_per_m2": 1.0, "asymmetry": 0.8, "isotope": "139La", "quadrupole_coupling_size_MHz": 5.01, "highest_NQR_line_MHz": 0.999}, "Cu": {"Vzz_1e21_V_per_m2": -0.93, "asymmetry": 0.37, "Vzz_axis": "along c", "isotope": "63Cu", "quadrupole_coupling_size_MHz": 4.97, "highest_NQR_line_MHz": 2.54}, "Te1": {"Vzz_1e21_V_per_m2": -14.9, "asymmetry": 0.85}, "Te2": {"Vzz_1e21_V_per_m2": 15.1, "asymmetry": 0.11}}}, "structure": {"cell": {"a": 4.43, "b": 14.425, "c": 11.858}, "sites": [["Sr", "4c", 0, 0.2481, 0.25], ["La", "4a", 0, 0, 0], ["Cu", "4c", 0, 0.5302, 0.25], ["Te", "4c", 0, 0.9219, 0.25], ["Te", "8f", 0, 0.3545, 0.5773]], "relaxed_in": "r²SCAN+rVV10", "starting_structure": "a calculated one from the Open Quantum Materials Database"}, "ground_state": {"method": "r²SCAN+rVV10", "program": "dft", "energy_above_hull_meV_per_atom": 39, "magnetic_order": "none"}, "notes_on_the_results": {"notes": ["By Löwdin's projections, Cu's d orbitals hold 9.83 electrons, and dxy + dx²−y² − (dxz + dyz)/2 − dz² is +0.01, with z along the axis of Vzz. These counts move charge from anions to cations, so they compare only between sites with like neighbours, and to about 0.03 electron. A positive imbalance makes Vzz more positive, but uneven p orbitals, which aren't counted, often outweigh it.", "Where the asymmetry is near 1, Vzz's sign and axis say little."]}, "run_times": {"this_property": ["r²SCAN+rVV10 single point with electric field gradients (12 atoms, 120 k-points): 29 s on 4 vCPUs (AMD EPYC).", "r²SCAN+rVV10 single point (12 atoms, 120 k-points): 37 s on 4 vCPUs (AMD EPYC).", "Together these used 4.4 vCPU-minutes."]}}